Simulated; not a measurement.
{"formula": "V3Ir", "space_group": "Pm-3n", "property": "thermal expansion", "method": {"name": "the quasi-harmonic approximation to first order (Grüneisen's relation), by finite displacements in r²SCAN", "program": "The DFT code for the forces and stresses, with our own scripts for the phonons and their sums", "known_error": "In our test of r²SCAN on 24 metals, mostly elements, the mean coefficient near 300 K was typically 10% from the measured one, and nine in ten were within 27%."}, "notes": ["The phonons are frozen waves at one special wavevector, in a supercell of 32 atoms, with the crystal pulled and pushed by up to 0.8%.", "The modes and the stiffness are kept as at 0 K, so above 300 K a real crystal's coefficient usually rises further than these do.", "The full quasi-harmonic approximation, which lets the crystal soften as it swells and here, as a simplification, takes each frequency as a straight line in the strain, is no surer than the first order.", "In our test, a finer set of wavevectors typically moved the Grüneisen parameter of a group of modes by under 0.1, but by up to 0.4, and its mean frequency by up to 6%.", "The listed modes are at the volume of 0 K, and their Grüneisen parameters are for pressure from all sides. A single mode's is less sure than a group's, above all at a low frequency.", "Left out are defects, melting and other changes of phase, and any anharmonicity beyond the modes' shift with strain.", "In our test the first-order coefficient in plain r²SCAN was 15% too low for Ti, and 11% for Cu.", "A mean coefficient is over the directions, and at one temperature unless a range is named. The bulk moduli are Reuss's bound. Those at 0 and 300 K are the static lattice's at those temperatures' volumes, so they have only the softening that comes from swelling. The modes are grouped by frequency, and their Grüneisen parameters are weighted by heat capacity. Those, the thermal pressures and any compliances are at the volume of 0 K with zero-point motion, and the mean coefficient is the thermal pressure over three times the modulus there.", "Wavevectors q are in the reciprocal axes of the conventional cell.", "The values leave out spin–orbit coupling."], "caution": "The crystal's structure or ground state is in some doubt; see the notes after the results.", "values": {"mean_linear_expansion_at_300_K_1e-6_per_K": 6.1, "mean_linear_expansion_by_temperature_1e-6_per_K": {"100 K": 3.1, "200 K": 5.4, "300 K": 6.1, "400 K": 6.4, "500 K": 6.5, "700 K": 6.6, "1000 K": 6.7, "1300 K": 6.8}, "mean_linear_expansion_from_300_to_1000_K_1e-6_per_K": 6.6, "fully_quasi_harmonic_expansion_at_300_K_1e-6_per_K": 6.2, "mean_gruneisen_parameter_at_300_K": 1.62, "mean_frequency_by_third_of_the_modes_cm-1": {"lowest": 141, "middle": 222, "highest": 290}, "gruneisen_parameter_by_third_of_the_modes": {"lowest": 1.5, "middle": 1.7, "highest": 1.8}, "part_of_mean_expansion_by_third_of_the_modes_1e-6_per_K": {"lowest": 1.9, "middle": 2.1, "highest": 2.0}, "thermal_pressure_at_300_K_MPa_per_K": 4.6, "zero_point_swelling_percent_of_volume": 0.32, "volume_at_300_K_Å3_per_atom": 13.54, "density_at_300_K_g_per_cm3": 10.58, "static_bulk_modulus_GPa": 256, "bulk_modulus_at_0_K_GPa": 253, "bulk_modulus_at_300_K_GPa": 250, "heat_capacity_at_constant_pressure_at_300_K_J_per_K_mol_atoms": 23.3, "specific_heat_at_300_K_J_per_g_K": 0.27, "electrons_part_of_heat_capacity_J_per_K_mol_atoms": 0.4, "calculated_wavevectors": [{"at": "q = (1/4, 1/4, 1/4)", "modes_as_cm-1_and_gruneisen_parameter": [[101, 1.4], [101, 1.4], [126, 1.3], [135, 1.7], [136, 1.3], [136, 1.3], [190, 1.8], [200, 1.77], [200, 1.77], [203, 1.59], [203, 1.59], [227, 1.59], [228, 1.66], [228, 1.66], [231, 1.83], [253, 1.71], [253, 1.71], [285, 1.76], [285, 1.76], [294, 1.74], [297, 1.61], [299, 1.9], [299, 1.9], [306, 1.75]]}]}, "measured": ["Measured: volume 13.70 Å³/atom (diffraction)."], "structure": {"cell": {"a": 4.756}, "sites": [["V", "6c", 0.25, 0, 0.5], ["Ir", "2a", 0, 0, 0]], "relaxed_in": "r²SCAN", "starting_structure": "a measured one from the Crystallography Open Database"}, "ground_state": {"method": "r²SCAN", "program": "dft", "energy_above_hull_meV_per_atom": 0, "magnetic_order": "none"}, "notes_on_the_results": {"notes": ["The wavevectors were chosen by the learned potentials PET-OMAD and PET-MAD, which give 6.6 and 7.8 × 10⁻⁶/K for the mean coefficient, on structures that the potentials relaxed and DFT didn't. In our tests such a set typically missed a denser one's mean coefficient by 1%, and one time in ten by 4%.", "No mode at these wavevectors has a negative Grüneisen parameter.", "In DFT the crystal has no imaginary mode at the wavevectors that were calculated for these numbers, near the volume that zero-point motion gives it. The electrons are smeared by 0.25 eV, which can hide an instability that comes from states near the Fermi level. The crystal is stable throughout the zone in the learned potentials PET-OMAD, PET-MAD and PET-OMat, on structures that the potentials relaxed and DFT didn't.", "A separate calculation of its harmonic spectrum, by frozen waves, found no imaginary mode at its own wavevectors.", "The remaining notes are on the crystal's structure and ground state.", "Learned potentials relaxed some other structures of this formula and put them higher, and DFT didn't calculate them, so one may still be lower."]}, "run_times": {"this_property": ["The learned potential PET-OMAD, relaxation, and quasi-harmonic phonons in supercells (8-atom unit cell): 62 s on 4 vCPUs (AMD EPYC).", "The learned potential PET-MAD, relaxation, and quasi-harmonic phonons in supercells (8-atom unit cell): 2.0 min on 4 vCPUs (AMD EPYC).", "The learned potential PET-OMat, relaxation, and quasi-harmonic phonons in supercells (8-atom unit cell): 67 s on 4 vCPUs (AMD EPYC).", "r²SCAN single point, 6 runs (8 atoms, 864 k-points): 9 to 11 s each on 4 vCPUs (AMD EPYC), summing to 60 s.", "r²SCAN single point, 4 runs (32 atoms, 75 k-points): 63 to 94 s each on 16 vCPUs (AMD EPYC), summing to 5.2 min.", "Together these used 1.7 vCPU-hours."]}}